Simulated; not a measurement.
{"formula": "Ca3C3Se", "space_group": "P3m1", "property": "band gap", "method": {"name": "HSE06, without phonons or spin–orbit coupling, but for the values that name the coupling", "program": "dft", "known_error": "In our tests on 150 semiconductors to which it gave 1 to 4 eV, HSE06 missed the measured gap by 0.3 eV on average, and was up to about 1 eV too narrow in ionic ones."}, "caution": "The crystal's structure or ground state is in some doubt; see the notes after the results.", "structure": {"cell": {"a": 4.184, "c": 9.563}, "sites": [["Ca", "1a", 0, 0, 0], ["Ca", "1b", "1/3", "2/3", 0.3225], ["Ca", "1c", "2/3", "1/3", 0.6434], ["C", "1a", 0, 0, 0.2444], ["C", "1a", 0, 0, 0.3839], ["C", "1a", 0, 0, 0.5218], ["Se", "1b", "1/3", "2/3", 0.8465]], "relaxed_in": "r²SCAN", "starting_structure": "a calculated one from the Open Quantum Materials Database"}, "values": {"band_gap_eV": 2.07, "gap_type": "indirect", "valence_top_at": "Γ", "conduction_bottom_at": "M", "least_direct_gap_eV": 2.31, "least_direct_gap_at": "M", "band_gap_with_spin_orbit_eV": 2.07}, "ground_state": {"method": "r²SCAN", "program": "dft", "energy_above_hull_meV_per_atom": 133, "band_gap_eV": 1.63, "magnetic_order": "none"}, "notes_on_the_results": {"notes": ["Spin–orbit coupling doesn't change the gap in r²SCAN on this structure, and so is taken not to change HSE06's.", "The remaining notes are on the crystal's structure and ground state.", "The crystal's relaxation began in space group Cm with 7 atoms in the primitive cell, and ended within 0.03 Å of the higher symmetry of space group P3m1.", "Another structure of this formula, one from OQMD in space group P-6m2, lies 39 meV per atom below the crystal."]}, "run_times": {"this_property": ["HSE06 single point (7 atoms, 72 k-points): 10 s on 16 vCPUs (AMD EPYC).", "r²SCAN+SOC single point with band energies (7 atoms, 72 k-points, with a search for the band edges over many further k-points): 12 s on 16 vCPUs (AMD EPYC).", "Together these used 5.9 vCPU-minutes.", "Of these, the runs added for a study of the band edges with spin–orbit coupling (methods run: r²SCAN+SOC) used 3.2 vCPU-minutes.", "A calculation may also rest on runs that weren't added for it."]}}